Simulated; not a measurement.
{"formula": "CrVS3", "space_group": "P2_1/m", "property": "altermagnetism and spin splitting", "method": {"name": "r²SCAN", "program": "dft", "known_error": "Its classing of a given order agreed with a second analysis for all 137 antiferromagnets in our tests, so it is as sure as the calculated order and structure."}, "notes": ["In the calculated order, spins are parallel out to 3.03 Å, and opposed in all of the Cr–V pairs at 3.06 Å and in none of the Cr–Cr pairs at 3.40 Å. The real crystal's pattern can be another.", "The remaining notes are on the crystal's structure and ground state.", "r²SCAN can choose the wrong magnetic order, or give one to a crystal that really has none."], "caution": "The crystal's structure or ground state is in some doubt; see the notes after the results.", "values": {"is_altermagnet": false, "largest_spin_moment_within_a_sphere_μB": 2.69}, "structure": {"cell": {"a": 6.064, "b": 3.474, "c": 8.559, "beta": 104.83}, "sites": [["Cr", "2e", 0.2362, 0.25, 0.4884], ["V", "2e", 0.3805, 0.25, 0.8586], ["S", "2e", 0.5352, 0.25, 0.3413], ["S", "2e", 0.7523, 0.25, 1.0028], ["S", "2e", 0.9859, 0.25, 0.6616]], "relaxed_in": "r²SCAN", "starting_structure": "a calculated one from the Alexandria database"}, "ground_state": {"method": "r²SCAN", "program": "dft", "energy_above_hull_meV_per_atom": 11, "magnetic_order": "antiferromagnetic"}, "notes_on_the_results": {"notes": ["It isn't an altermagnet, since a translation takes one spin's atoms to the other's, which makes the two spins' bands the same at every k-point. None of the orders that were searched is one.", "The remaining notes are on the crystal's structure and ground state.", "Without a U, the gap in r²SCAN of a compound with moments on an open d shell can be several times too narrow."]}}